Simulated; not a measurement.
{"formula": "Li3SbO4", "space_group": "P2/c", "property": "point defect", "of": {"defect": "Sb vacancy"}, "method": {"name": "r²SCAN supercell at one k-point, searched from several starting structures in PBEsol, corrected for its size, and set against HSE06's band edges", "program": "VASP 6.6.1, with our DFT code for the band edges and the permittivity, and pydefect 0.10.1 for the correction"}, "notes": ["Charges from +3 to −5 were calculated, in a supercell of 96 atoms whose images lie 9.9 Å apart. There, at one mean-value k-point, away from Γ, VASP relaxed 80 defect structures with PBEsol, and then, with r²SCAN, the best at each charge that the defect held. A relaxation stops, often at its first step in the second functional, once it is predicted to gain under 4 meV more in the first or 8 meV in the second, and that gain is counted. One that runs out of steps may have up to 50 meV left. The size correction (after Kumagai and Oba) uses a static permittivity of 11.6 to 14.1 by axis.", "Each charge's spin was chosen at a k-point that splits degenerate levels, and in PBEsol unless another came close there, so a higher one may be the true one. Only the nearest neighbours are listed, so longer bonds may be left out.", "The remaining notes are on the crystal's structure and ground state.", "The gap in r²SCAN is typically 20 to 30% too narrow, by our tests."], "caution": "Some of these results are doubtful; see the notes after them.", "values": {"stable_charges": null, "transition_levels": null, "formation_energy_with_fermi_level_at_valence_band_top_eV": null, "formation_energy_with_fermi_level_in_mid_gap_eV": null}, "structure": {"cell": {"a": 5.113, "b": 6.079, "c": 5.113, "beta": 108.54}, "sites": [["Li", "2e", 0, 0.0709, 0.25], ["Li", "2e", 0, 0.6469, 0.25], ["Li", "2f", 0.5, 0.8891, 0.25], ["Sb", "2f", 0.5, 0.3555, 0.25], ["O", "4g", 0.255, 0.1386, 0.0227], ["O", "4g", 0.2762, 0.3977, 0.5061]], "relaxed_in": "r²SCAN", "starting_structure": "a measured one from the Crystallography Open Database"}, "ground_state": {"method": "r²SCAN", "program": "our DFT code", "energy_above_hull_meV_per_atom": 0, "magnetic_order": "none"}, "notes_on_the_results": {"notes": ["The band edges are HSE06's, by our DFT code, 5.1 eV apart. Aligned by the mean electrostatic potential, HSE06's valence-band top lies 0.82 eV below r²SCAN's, and its conduction-band bottom 0.29 eV above r²SCAN's, whose gap is 4.03 eV with the supercell's settings. These values leave out spin–orbit coupling, which hardly changes the ground state's gap. Unless it is said below, a deep level stays put while those edges move, so its depth changes by that edge's shift.", "The defect's levels aren't settled, since at a charge of +3 a run didn't finish or didn't settle.", "The study goes on without counting those runs of the defect, so none of the numbers below is settled. As the Fermi level rises through the gap, the defect's charge goes from +3 to +2, then 0, then −1, then −2, then −3, then −4, then −5. (+3/+2) lies 0.04 eV above the valence-band top and 5.11 eV below the conduction-band bottom. (+2/0) lies 1.29 eV above the valence-band top and 3.86 eV below the conduction-band bottom. It takes more than one electron at once (negative U), and there the charge +1 lies 0.11 eV higher. (0/−1) lies 1.94 eV above the valence-band top and 3.21 eV below the conduction-band bottom. (−1/−2) lies 2.60 eV above the valence-band top and 2.55 eV below the conduction-band bottom. (−2/−3) lies 3.41 eV above the valence-band top and 1.74 eV below the conduction-band bottom. (−3/−4) lies 3.48 eV above the valence-band top and 1.66 eV below the conduction-band bottom. (−4/−5) lies 4.24 eV above the valence-band top and 0.91 eV below the conduction-band bottom.", "At a charge of −5, its 6 nearest O (at first 1.93 to 2.05 Å away) move about 0.25 Å outwards. At a charge of −4, with one unpaired electron and 88% of the atoms' spin on two O, its 6 nearest O (at first 1.93 to 2.05 Å away) move about 0.2 Å outwards. At a charge of −3, with two unpaired electrons and 83% of the atoms' spin on two O, its 6 nearest O (at first 1.93 to 2.05 Å away) move about 0.2 Å outwards. At a charge of −2, with one unpaired electron and 83% of the atoms' spin on two O, one O atom nearby moves 1.6 Å towards the site, and then has 1 O at 1.38 Å. At a charge of −1, one O atom nearby moves 1.7 Å, into the empty site, and then has 2 O at 1.46 to 1.49 Å.", "Formation energy, not settled: 5.28 eV with the Fermi level in mid-gap (3.31 eV at the valence-band top and −4.16 eV at the conduction-band bottom), under the conditions of growth that favour the defect most, with a chemical potential, counted from the element at 0 K, of −4.07 eV for Sb, in equilibrium with O₂ gas at 1000 K and 1 bar and solid Li₅SbO₅ from the Materials Project. Under the conditions that favour it least, it costs 4.07 eV more. Where the energy is below zero, the defect would form until it had moved the Fermi level.", "At a charge of −2 the defect can capture a hole from the valence-band top, which frees 2.60 eV. Its luminescence isn't settled, since its levels aren't, so these numbers are only for information. The atoms then move, by 4.2 amu^½ Å in mass-weighted distance, and give 1.50 eV to phonons, so the emission peaks at 1.09 eV. Of that relaxation, 0.43 eV is the correction for the cell's size, mostly for the ions' polarisation beyond it. The motion and its forces are only those within the cell. By the forces that set off that motion, the phonons' mean energy is 38 meV, and so the Huang–Rhys factor is 40. That makes the band 0.56 eV wide at half its height in the cold, and 0.71 eV at 300 K. The two states' parabolas cross 0.20 eV up, which is the classical barrier to capture without light. Any error in HSE06's gap passes into these energies.", "At a charge of +3 at least one starting structure didn't settle, or rearranged the whole cell, and is left out. At a charge of −3 or above, the vacancy's holes can bond the anions around it in many ways. So further starting structures brought those anions together, or moved one towards the empty site. The most promising new structures, if any, were also relaxed in r²SCAN, and count where it finds them clearly lower. A still lower one isn't ruled out. The spin isn't settled, since with no unpaired electrons the charge of −3 lies only about 0.14 eV higher than with two. That near the valence-band top, and at so high a charge, (+3/+2) may not lie in the gap at all, given the error of the correction for the cell's size. At a charge of −5 the correction for the cell's size is 6.0 eV. It takes the charge as a point, and hasn't been tested here at so high a charge, so what rests on that state is less sure than usual."], "on_the_method": {"known_error": "This sort of defect wasn't checked systematically, but donors' levels deeper than 0.1 eV were 0.4 eV from measured ones on average, and anion vacancies' 0.6 eV; formation energies were 0.5 eV off for Schottky and Frenkel pairs, nearly all in halides, and a like calculation of neutral oxygen vacancies was 0.8 eV off."}}, "run_times": {"this_property": ["Our DFT code, r²SCAN single point (16 atoms, 60 k-points): 8 s on 4 vCPUs (Intel Xeon 6975P-C).", "Our DFT code, HSE06 single point with band energies (16 atoms, 45 k-points, bands at 2 k-points): 59 s on 16 vCPUs (Intel Xeon).", "Our DFT code, r²SCAN single point with band energies (16 atoms, 126 k-points, bands at 4 k-points): 13 s on 4 vCPUs (Intel Xeon 6975P-C).", "Our DFT code, r²SCAN DFPT Γ-point phonons, permittivity and Born charges with their ground state (16 atoms, 60 k-points, further k-points of its own for the field's response): 26 s on 16 vCPUs (AMD EPYC).", "pydefect, finite-size charge corrections, 92 runs: 2 to 4 s each on 4 vCPUs, summing to 3.8 min.", "Its runs, timed or not, include those on the perfect crystal, and any on an element, but not those behind its hull of competing phases."]}}